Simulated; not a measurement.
{"formula": "Cr2C", "space_group": "Pbcn", "property": "surface energy and work function", "of": {"face": "(1 1 1)", "termination": "Cr, with Cr at 0.49 Å and Cr at 0.66 Å beneath it as cut"}, "method": {"name": "r²SCAN on a slab", "program": "dft", "known_error": "In our r²SCAN tests on four faces of Fe and Ni, work functions were 0.25 to 1.0 eV too low, and Fe's mean surface energy matched measurement; other magnets' are untested."}, "notes": ["The slab was started in the crystal's magnetic order, and no other was tried at the face.", "The surface stress is rough: in our test on one face of a metal, it went from 0.8 to 1.9 N/m with the mesh and the thickness.", "The moments are sizes, for each element's outermost atoms, however deep those lie. Each is within a sphere whose radius is about 0.4 of its atom's shortest bond, so a change in that bond at the face changes the value by that alone.", "The cut breaks 54.5 Cr–Cr (2.55 to 2.99 Å) and 13.6 Cr–C (1.99 to 2.02 Å) bonds per nm², for the two new faces together.", "The slab is bare and stoichiometric. A learned potential (PET-OMat) chose its cut and starting positions, from which r²SCAN relaxed it. A reconstruction may have been missed, and no other thickness was tried.", "The remaining notes are on the crystal's structure and ground state.", "r²SCAN puts the magnetic metals Cr, Fe and Co too low in energy beside many of their compounds, so one that has been made can seem unstable, most of all where that element is among its competing phases.", "r²SCAN can give a metal moments that are too large, or that the real one lacks, and can choose the wrong order."], "caution": "The crystal's structure or ground state is in some doubt; see the notes after the results.", "structure": {"cell": {"a": 4.524, "b": 5.611, "c": 4.99}, "sites": [["Cr", "8d", 0.2381, 0.103, 0.0741], ["C", "4c", 0, 0.3558, 0.25]], "relaxed_in": "r²SCAN", "starting_structure": "a calculated one from the Alexandria database", "slab": {"atoms": 48, "thickness_A": 11.5, "surface_cell": {"a": 6.74, "b": 7.21, "gamma": 65.1}}}, "values": {"surface_energy_J_per_m2": 2.31, "work_function_eV": 3.76, "tensile_surface_stress_averaged_over_directions_N_per_m": 1.7, "outer_atoms_move_out_from_slab_middle_A": {"Cr": -0.09}, "moment_within_spheres_of_topmost_atoms_μB": {"Cr": 2.75}, "their_moment_within_spheres_in_the_crystal_μB": {"Cr": 1.88}}, "ground_state": {"method": "r²SCAN", "program": "dft", "energy_above_hull_meV_per_atom": 5, "magnetic_order": "antiferromagnetic"}, "notes_on_the_results": {"notes": ["The remaining notes are on the crystal's structure and ground state.", "Learned potentials relaxed some other structures of this formula and put them higher, and DFT didn't calculate them, so one may still be lower."]}, "run_times": {"this_property": ["The learned potential PET-OMat, first guess at the structure, which DFT may not use (12 atoms): 7 s on 4 vCPUs (AMD EPYC).", "The learned potential PET-OMat, screening and relaxations of candidate slabs, 3 runs (at most 96 atoms): from 42 s (1 face) to 3.4 min (13 faces) on 16 vCPUs (AMD EPYC), summing to 4.9 min.", "r²SCAN relaxation in a fixed cell, 3 runs (spin-polarised, cell with vacuum): from 55 s (24 atoms, 64 k-points, 7 steps) to 8.5 min (96 atoms, 16 k-points, 10 steps) on 16 vCPUs, summing to 13 min.", "r²SCAN single point, 6 runs (spin-polarised): from 36 s (12 atoms, 1,584 k-points) to 5.1 min (96 atoms, 36 k-points, cell with vacuum) on 16 vCPUs (AMD EPYC), summing to 13 min.", "Together these used 8.1 vCPU-hours.", "These runs were for 3 cuts of its faces together."]}}